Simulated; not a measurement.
{"formula": "CuCd2GaTe4", "space_group": "I-42m", "property": "band gap under pressure", "method": {"name": "r²SCAN+rVV10, from cells of slightly less and more volume with the shape and atoms relaxed, at 0 K", "program": "dft", "known_error": "In our tests of r²SCAN on nine mostly stiff crystals without moments, the gap's dE/d ln V was on average 1.0 eV from the measured one and its dE/dP 7 meV per GPa, though a soft crystal's error per GPa can be many times that."}, "notes": ["The slopes leave out spin–orbit coupling, which can change them.", "The remaining notes are on the crystal's structure and ground state.", "r²SCAN+rVV10 puts Cu's and Ag's filled d levels too high, so such a compound's gap is typically 0.6 to 1.1 eV too narrow, and can close.", "With spin–orbit coupling a gap in r²SCAN+rVV10 is usually too narrow, so it needn't be nearer the real one than the gap without."], "structure": {"cell": {"a": 6.217, "c": 12.656}, "sites": [["Cu", "2a", 0, 0, 0], ["Cd", "4d", 0, 0.5, 0.25], ["Ga", "2b", 0, 0, 0.5], ["Te", "8i", 0.246, 0.246, 0.1125]], "relaxed_in": "r²SCAN+rVV10", "starting_structure": "a calculated one from the Materials Project"}, "values": {"gap_slope_with_pressure_meV_per_GPa": 69.4, "gap_slope_with_log_volume_eV": -3.41, "least_direct_gap_slope_with_log_volume_eV": -3.41, "hydrostatic_bulk_modulus_GPa": 49.0}, "ground_state": {"method": "r²SCAN+rVV10", "program": "dft", "energy_above_hull_meV_per_atom": 24, "band_gap_eV": 0.8, "band_gap_with_spin_orbit_eV": 0.58, "magnetic_order": "none"}, "notes_on_the_results": {"notes": ["With 2% less and more volume (steps of 0.02 in ln V), and the shape and atoms relaxed, the pressure changes by +1.03 and −0.94 GPa, which is a bulk modulus of 49.0 GPa. Each 1% of volume changes a by 0.36% and c by 0.28%.", "The r²SCAN+rVV10 gap changes by +67 meV when squeezed and by −69 meV when stretched, so dE/d ln V is −3.41 eV and dE/dP is 69.4 meV per GPa.", "The gap stays direct, so the least direct gap has nearly the same slope."]}, "run_times": {"this_property": ["r²SCAN+rVV10 relaxation in a fixed cell, 5 runs (8 atoms, 147 k-points): from 7 s (1 step) to 16 s (3 steps) on 16 vCPUs (AMD EPYC), summing to 52 s.", "r²SCAN+rVV10 single point with band energies, 3 runs (8 atoms, 5×5×5 k-mesh, bands at 31 k-points): 16 to 17 s each on 4 vCPUs (AMD EPYC), summing to 50 s.", "Together these used 17 vCPU-minutes."]}}